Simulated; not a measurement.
{"formula": "AgSb(PO4)2", "space_group": "P-3", "property": "effective masses", "method": {"name": "r²SCAN without spin–orbit coupling or phonons, as the bare bands' conductivity masses, averaged over each edge's carriers at 300 K", "program": "The DFT code and BoltzTraP2 26.3.1", "known_error": "We have no test on bands as narrow as its holes', whose masses depend strongly on the functional, and whose real carriers often hop as small polarons, while in our tests the electrons' masses of 12 semiconductors were 8% off HSE06's."}, "notes": ["A carrier's mass is the harmonic mean over directions.", "The distance to the next band is the least at one k-point, among the states within 0.1 eV of the edge.", "Spin–orbit coupling on its heavy atoms can change the masses markedly.", "The remaining notes are on the crystal's structure and ground state.", "r²SCAN puts Cu's and Ag's filled d levels too high, so such a compound's gap is typically 0.8 to 1.5 eV too narrow, and can close.", "With spin–orbit coupling a gap in r²SCAN is usually too narrow, so it needn't be nearer the real one than the gap without."], "values": {"electron_mass_mₑ": 0.56, "electron_masses_by_direction_mₑ": {"in the ab plane": 0.57, "along c": 0.54}, "electron_density_of_states_mass_mₑ": 0.55, "effective_density_of_conduction_states_at_300_K_per_cm3": 1e+19, "conduction_bottom_at": "Γ", "distance_to_the_next_conduction_band_eV": 1.61, "hole_mass_mₑ": 4.8, "hole_masses_by_direction_mₑ": {"in the ab plane": 4.2, "along c": 6.9}, "hole_density_of_states_mass_mₑ": 8.1, "effective_density_of_valence_states_at_300_K_per_cm3": 5.8e+20, "valence_top_at": "Γ", "distance_to_the_next_valence_band_eV": 0.0}, "structure": {"cell": {"a": 4.737, "c": 7.79}, "sites": [["Ag", "1a", 0, 0, 0], ["Sb", "1b", 0, 0, 0.5], ["P", "2d", "1/3", "2/3", 0.2721], ["O", "2d", "1/3", "2/3", 0.0821], ["O", "6g", 0.0422, 0.3488, 0.348]], "relaxed_in": "r²SCAN", "starting_structure": "a calculated one from the Alexandria database"}, "ground_state": {"method": "r²SCAN", "program": "dft", "energy_above_hull_meV_per_atom": 28, "magnetic_order": "none"}, "notes_on_the_results": {"notes": ["Two bands meet at the valence top."]}, "run_times": {"this_property": ["r²SCAN single point with band energies, 2 runs (12 atoms, 75 k-points): 15 s (bands at 68 k-points) and 15 s (bands at 75 k-points) on 4 vCPUs (AMD EPYC).", "r²SCAN single point with band energies, 3 runs (12 atoms, 75 k-points): from 9 s (bands at 283 k-points) to 12 s (bands at 320 k-points) on 16 vCPUs (AMD EPYC), summing to 30 s.", "BoltzTraP2, band interpolation and Boltzmann transport (12 atoms, 3 bands, 402 irreducible k-points): 6 s on 4 vCPUs (AMD EPYC).", "Together these used 10 vCPU-minutes."]}}